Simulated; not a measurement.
{"formula": "YBiO2I2", "space_group": "P4mm", "property": "refractive index and optical absorption", "method": {"name": "r²SCAN+rVV10 by independent particles, moved to HSE06's gap, without excitons, local fields, phonons or spin–orbit coupling", "program": "dft", "known_error": "In our tests on 54 crystals with direct gaps over 1.2 eV, it missed the refractive index measured below the gap by 3% on average, while Abbe numbers were about a quarter too high, and absorption near the edge was often only half the measured."}, "notes": ["Local fields would lower the index and the absorption most for light polarised perpendicular to its layers. In our tests on four layered semiconductors, that index less the one within the layers was 0.2 to 0.6 too high, so a large birefringence may be half the real one, and a small one many times too small or of the wrong sign. If p, d or f levels of Bi and I form a band edge, spin–orbit coupling mixes them, which can shrink the spread between polarisations.", "The onsets share the error of HSE06's gap. In our tests on 56 compounds of Tl, Pb or Bi, HSE06 without spin–orbit coupling missed the measured gap by 0.5 eV on average, and was usually too wide.", "The remaining notes are on the crystal's structure and ground state.", "Without spin–orbit coupling, a wide gap in r²SCAN+rVV10 of an oxide of Bi is typically within about 10% of the measured edge of absorption.", "With spin–orbit coupling a gap in r²SCAN+rVV10 is usually too narrow, so it needn't be nearer the real one than the gap without."], "caution": "Some of these results are doubtful; see the notes after them.", "values": {"refractive_index_at_long_wavelengths": 2.4, "electronic_permittivity": 5.77, "refractive_index_at_589_nm": 2.53, "refractive_index_at_589_nm_by_polarisation": {"across c": 2.6, "along c": 2.4}, "birefringence_at_long_wavelengths": 0.162, "birefringence_at_589_nm": 0.198, "abbe_number": 14, "onset_of_direct_absorption_at_1_per_μm_eV": 3.14, "onset_above_band_gap_eV": 0.49, "onset_of_direct_absorption_at_10_per_μm_eV": 4.11, "direct_absorption_at_589_nm_per_μm": 0, "efficiency_of_an_ideal_solar_cell_0.5_μm_thick_by_direct_absorption_percent": 2.6}, "structure": {"cell": {"a": 3.955, "c": 9.221}, "sites": [["Y", "1a", 0, 0, 0], ["Bi", "1b", 0.5, 0.5, 0.25], ["O", "2c", 0.5, 0, 0.1173], ["I", "1a", 0, 0, 0.4543], ["I", "1b", 0.5, 0.5, 0.7989]], "relaxed_in": "r²SCAN+rVV10", "starting_structure": "a calculated one from the Open Quantum Materials Database"}, "ground_state": {"method": "r²SCAN+rVV10", "program": "dft", "energy_above_hull_meV_per_atom": 20, "magnetic_order": "none"}, "notes_on_the_results": {"notes": ["Every transition is moved up by 0.46 eV, which makes the least direct gap 3.12 eV, as in HSE06. The band gap in HSE06 is 2.65 eV, and without phonons nothing is absorbed between the two.", "The transition across r²SCAN+rVV10's least direct gap, at Z, is allowed: its Kane energy 2|p|²/m is 5.16 eV, as a mean over polarisations (7.7 across c and 0.00 along c). That is summed over the 2 transitions within about 0.03 eV of the lowest.", "Some polarisation reaches 1 per μm at 3.13 eV, and at 3.28 eV all of them do, a spread of 0.15 eV. By axis, it is first reached at 3.13 eV across c and 3.28 eV along c.", "Up to 10 eV, the mean ε₂, smoothed by 0.1 eV, has peaks of 5.9 at 4.4 eV, 12 at 5.5 eV, 6.1 at 7.1 eV and 5.4 at 8.5 eV.", "Sunlight (AM1.5G) offers 4.5 mA/cm² above the band gap of 2.65 eV, of which a film 500 nm thick on a mirror, with no reflection at its front, absorbs 1.2 by direct transitions. With only the radiative loss of a perfect absorber with that gap, a film's efficiency would be 2.6%. With so indirect a gap a real film also absorbs with a phonon's help, as silicon does, and could be far more efficient.", "Spin–orbit coupling, which is left out, narrows the least direct gap by 0.80 eV, and may move the onsets by as much. The Abbe number would be lower, with the edge so near to blue light. A solar cell's efficiency could be far from this one."]}, "run_times": {"this_property": ["HSE06 single point (6 atoms, 64 k-points): 21 s on 16 vCPUs (Intel Xeon).", "r²SCAN+rVV10 single point with independent-particle optics (6 atoms, 100 k-points, 50-point k-mesh for the optics, 69 bands, k·p interpolation between the k-points): 45 s on 4 vCPUs (Intel Xeon).", "r²SCAN+rVV10 single point with independent-particle optics (6 atoms, 100 k-points, 1 k-point for the optics, 18 empty bands): 22 s on 4 vCPUs (Intel Xeon).", "Together these used 10 vCPU-minutes."]}}